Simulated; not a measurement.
{"formula": "TiIrSb", "space_group": "F-43m", "property": "large polarons", "method": {"name": "r²SCAN, by Fröhlich's model and Feynman's solution of it, from the band masses, the Born charges and the vibrations at Γ", "program": "dft", "known_error": "In our tests on six simple semiconductors and halides, the electrons' coupling lay within 20% of the value that follows from measurements in five (listed by Devreese, arXiv:cond-mat/0004497) and was half of it in CuCl (whose measured phonon we took from memory), and holes, edges of d or f bands and compounds of Pb, Bi or Po weren't tested."}, "notes": ["Spin–orbit coupling is left out. Where an edge is made of the levels of Ir or Sb, other than s levels, it can change that carrier's mass severalfold, and the other values change with the mass.", "Masses are in electron masses, at the polar phonons' energy from each band edge, and α is the Fröhlich coupling. The model leaves out short-range forces, which can trap a carrier whatever its α.", "The remaining notes are on the crystal's structure and ground state.", "With spin–orbit coupling a gap in r²SCAN is usually too narrow, so it needn't be nearer the real one than the gap without."], "caution": "Some of these results are doubtful; see the notes after them.", "structure": {"cell": {"a": 6.137}, "sites": [["Ti", "4a", 0, 0, 0], ["Ir", "4c", 0.25, 0.25, 0.25], ["Sb", "4b", 0.5, 0.5, 0.5]], "relaxed_in": "r²SCAN", "starting_structure": "a calculated one from the Alexandria database"}, "values": {"electron_frohlich_coupling": 0.351, "electron_polaron_binding_meV": 11, "electron_polaron_mass_m_e": 0.7, "hole_frohlich_coupling": 0.434, "hole_polaron_binding_meV": 14, "hole_polaron_mass_m_e": 1.0, "mean_longitudinal_polar_phonon_meV": 32}, "ground_state": {"method": "r²SCAN", "program": "dft", "energy_above_hull_meV_per_atom": 0, "magnetic_order": "none"}, "notes_on_the_results": {"notes": ["ε∞ is 16.21 and ε₀ is 24.3, and 1/ε∞ − 1/ε₀, as a mean over directions, is 0.0205. The longitudinal polar modes that screen most lie between 25 and 33 meV.", "Electrons, at X: the conductivity mass is 0.66, and α uses ⟨√m⟩² = 0.68. Summed over the polar modes, α is 0.35, and with a mean phonon of 32 meV the length √(ħ/2mω) is 13.4 Å. The polaron is bound by 11.1 meV, and its mass is 0.70.", "Holes, at Γ: the conductivity mass is 0.95, and α uses ⟨√m⟩² = 1.0, over 3 bands. Summed over the polar modes, α is 0.43, and with a mean phonon of 32 meV the length √(ħ/2mω) is 10.8 Å. The polaron is bound by 13.8 meV, and its mass is 1.0. With the band's anisotropy, the coupling is taken to add to the polaron's mass as α = 0.49 would in a round band. By direction and band, the masses run from about 0.23 to 5.2 or more, so one mass stands for them only roughly.", "With so narrow a calculated gap, ε∞ and a light band's mass can be far off, and the polarons' values with them.", "The remaining notes are on the crystal's structure and ground state.", "Without spin–orbit coupling, a narrow gap in r²SCAN of a compound of Sb, Te, Hg or Tl can be too wide as well as too narrow."]}, "run_times": {"this_property": ["r²SCAN DFPT Γ-point phonons, permittivity and Born charges with their ground state (3 atoms, 6×6×6 k-mesh, further k-points of its own for the field's response): 12 s on 4 vCPUs (AMD EPYC).", "r²SCAN single point with band energies, 2 runs (3 atoms, 6×6×6 k-mesh): 6 s (bands at 56 k-points) and 6 s (bands at 49 k-points) on 4 vCPUs (AMD EPYC).", "Together these used 96 vCPU-seconds."]}}